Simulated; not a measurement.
{"film": "amorphous La₂Si₂O₇", "guest": "Sn", "method": "Plane-wave PAW DFT in our DFT code, at Γ, in fixed periodic cells with one added atom of the guest. Many starts were proposed by a learned potential, and r²SCAN found every structure here, with a cutoff of 330 eV, coarse grids and a held total spin. Energies are single points at those structures, with a free spin and the program's search for lower electronic states, in r²SCAN, r²SCAN+rVV10 and PBEsol at 570 eV, and in HSE06 and DD-PBE0 at 510 eV. (The cutoffs are smooth, and the program's warnings quote their upper ends, 10% higher.) Another method may prefer another site, spin or path than r²SCAN's. DD-PBE0 is PBE0 with 1/ε∞ of exact exchange, here 0.31. A full shell with a wide gap was tested for a magnetic state only in r²SCAN. There is no spin–orbit coupling, and no thermal or zero-point term. A cell's highest filled and lowest empty Kohn–Sham levels are given where they lie at the guest, shifted for its images, which can put them outside the gap.", "cells": "The film is modelled by 6 periodic cells, with no surface, which were chosen from 8 for a low energy, a wide gap and few dangling bonds. First the learned potential PET-MAD-S 1.6 quenched them from the melt at a median rate of about 70 K/ps, with springs to keep hot anions from pairing. r²SCAN, in an earlier build of our DFT code, then aged each by keeping whichever of over 100 local disturbances lowered it, and r²SCAN+rVV10 relaxed it to zero stress. This record uses 2 of them.", "check_against_measurements": "We found no measured energy of solution or charge level to check these against. Ten ions' bonds in silica, two silicate glasses and As₂Se₃ were a mean of 3.7% from those in X-ray absorption, and mostly too long, which missed our mark of 3%. The measured ions have compensating charges nearby, which these lack, and six are in a glass of another composition.", "known_errors": "Cells scatter by a median 0.14 eV, and in 10 trials another seed's first search moved the stablest energy by a mean of 0.15 eV (each about 6% of a typical one), and at worst by 0.65 eV. In cells four times as large, 9 energies at charge +1 moved by a mean of 0.02 eV (about 1%), 16 at +2 by 0.10 eV (2%), and 10 at higher charges by 0.25 eV (5%), and at worst by 0.53 eV. About a tenth of charged sites have a potential that is centred away from the guest, and can be further off. VASP's r²SCAN, at the same structures, differed from 21 energies of solution by a mean of 0.04 eV (1.5%). A search twice as hard found a site over 0.1 eV lower for 16 of 81 charges, and ended that much higher for 3. Real films have rarer and deeper sites, and other defects, than a few small cells do, and their density may differ.", "film_alone": {"atoms_in_a_cell": {"La": 20, "O": 70, "Si": 20}, "density_g_per_cm3": 4.71, "r²SCAN_permittivity_at_Γ_as_a_median_of_three_cells": {"static": 13.55, "optical": 3.24}, "gap_at_Γ_eV": {"r²SCAN": 4.78, "r²SCAN+rVV10": 4.72, "PBEsol": 4.19, "HSE06": 6.01, "DD-PBE0": 7.32}}, "definitions": "An energy of solution is that of moving one atom from its own crystal (white (β) Sn, relaxed in each semilocal method on a dense mesh), or from the vacuum, to the lowest site found in a cell. Any electrons go to or from the middle of that method's gap. A real contact sets another Fermi level, and each eV higher adds the charge × 1 eV, so a negative energy needn't mean that the metal dissolves. A charge is the whole cell's, and needn't be the guest's oxidation state. Its images are corrected by Kumagai and Oba's scheme. Charges from 0 to +4 were tried. A learned potential relaxed over 100 starts in a cell, in its voids and its bonds, and at each charge r²SCAN relaxed the lowest few and some others. In cell 1 r²SCAN also started from low sites found there for W, Ru and Ca. In cell 2 r²SCAN also started from low sites found there for Fe and Ir. The guest replaces no atom, so a slow reaction with the film could end lower. A charge has values only if r²SCAN leaves no loose electron, hole or spin in the film in at least half of the cells, though the film's own bonds may take up or give a pair of electrons. A level under 0 or over the gap lies in a band. Two of the film's atoms count as bonded up to 0.33 Å over their covalent radii's sum, unless both are Si, Ge, B or P and they share two or more N, O or C neighbours. A bond is listed as broken or made only if their distance also changes by over 0.5 Å, and a metal's contacts with metals, Si or Ge aren't listed.", "stablest_charge_at_mid-gap": {"r²SCAN": "+2", "r²SCAN+rVV10": "+2", "PBEsol": "+2", "HSE06": "+2", "DD-PBE0": "+2"}, "its_mean_energy_of_solution_eV": {"from_its_crystal": {"r²SCAN": 0.17, "r²SCAN+rVV10": -0.12, "PBEsol": 0.25}, "from_the_free_atom": {"r²SCAN": -2.96, "r²SCAN+rVV10": -3.51, "PBEsol": -3.32, "HSE06": -2.82, "DD-PBE0": -3.05}}, "references'_moments_μB": {"the_free_atom": 2.0}, "mean_charge_levels_over_the_valence_edge_eV": {"r²SCAN": {"+4/+2": 1.93, "+2/0": 3.23}, "r²SCAN+rVV10": {"+4/+2": 1.92, "+2/0": 3.22}, "PBEsol": {"+4/+2": 1.61, "+2/0": 2.88}, "HSE06": {"+4/+2": 2.68, "+2/0": 3.99}, "DD-PBE0": {"+4/+2": 3.44, "+2/0": 4.75}}, "methods_agree_on": {"the_stablest_charge": true, "the_sign_from_its_crystal": false, "the_sign_from_the_free_atom": true}, "by_charge": {"0": {"mean_from_its_crystal_eV": {"r²SCAN": 1.85, "r²SCAN+rVV10": 1.6, "PBEsol": 1.82}, "mean_from_the_free_atom_eV": {"r²SCAN": -1.28, "r²SCAN+rVV10": -1.78, "PBEsol": -1.75, "HSE06": -0.85, "DD-PBE0": -0.87}, "r²SCAN_lowest_sites": {"cell 1": {"from_its_crystal_eV": 1.34, "film's_bonds_changed": {"broken": {"La–O": 37, "Si–O": 3}, "made": {"La–O": 33, "Si–O": 2}}, "neighbours_Å": "O 2.06, O 2.12, Si 2.62, O 2.62, La 3.52", "guest's_Bader_charge_e": 0.92, "cell's_moment_μB": 0, "highest_filled_level": {"over_the_film's_valence_edge_eV": 2.03, "share_on_the_guest": 0.37}, "atoms_within_3.6_Å_of_the_guest_xyz": "O 1.46 -1.20 0.83; O 0.31 1.85 0.99; Si -2.27 -0.18 1.28; O -0.89 -2.43 -0.43; O -3.36 0.55 0.22; O -2.34 1.67 -1.87; La 2.90 -1.75 -0.87; La -0.60 -1.14 -3.27"}, "cell 2": {"from_its_crystal_eV": 2.36, "film's_bonds_changed": {"broken": {"La–O": 2}}, "neighbours_Å": "O 2.25, O 2.25, O 2.58, La 3.17", "guest's_Bader_charge_e": 0.36, "cell's_moment_μB": 0, "highest_filled_level": {"over_the_film's_valence_edge_eV": 2.96, "share_on_the_guest": 0.48}, "atoms_within_3.6_Å_of_the_guest_xyz": "O -0.68 -0.63 2.05; O -2.19 -0.47 -0.17; O 0.35 0.40 -2.53; O 2.92 -0.29 0.22; La 1.66 -1.68 -2.11; O -2.13 1.68 -1.78; Si -3.02 0.49 -1.15; La -2.29 1.11 2.21; La -1.66 -2.93 0.16; Si 0.08 -1.77 2.87; O 0.14 1.95 2.76; O 1.69 -1.37 2.71; La 2.46 1.14 2.30"}}}, "+1": {"mean_from_its_crystal_eV": {"r²SCAN": 1.38, "r²SCAN+rVV10": 1.11, "PBEsol": 1.32}, "mean_from_the_free_atom_eV": {"r²SCAN": -1.75, "r²SCAN+rVV10": -2.28, "PBEsol": -2.24, "HSE06": -1.52, "DD-PBE0": -1.66}, "r²SCAN_lowest_sites": {"cell 1": {"from_its_crystal_eV": 1.19, "charge_correction_in_that_eV": 0.09, "film's_bonds_changed": {"broken": {"La–O": 1}, "made": {"La–O": 2}}, "neighbours_Å": "O 2.16, O 2.27, O 2.30, La 3.65", "guest's_Bader_charge_e": 0.87, "cell's_moment_μB": 1.0, "guest's_Hirshfeld_moment_μB": 0.5, "highest_filled_level": {"over_the_film's_valence_edge_eV": 2.26, "share_on_the_guest": 0.5}, "lowest_empty_level": {"over_the_film's_valence_edge_eV": 3.55, "share_on_the_guest": 0.44}, "atoms_within_3.6_Å_of_the_guest_xyz": "O 1.81 0.98 0.66; O -0.50 2.21 0.15; O 1.36 -1.78 0.52; O -2.87 0.50 -0.16; O -0.82 -2.97 -0.45; Si 0.32 -3.05 0.69; La -0.78 1.84 2.78; Si 3.38 0.55 0.76; La 1.68 2.99 -0.93"}, "cell 2": {"from_its_crystal_eV": 1.57, "charge_correction_in_that_eV": 0.11, "film's_bonds_changed": {"broken": {"La–O": 1}}, "neighbours_Å": "O 2.19, O 2.21, O 2.56", "guest's_Bader_charge_e": 0.87, "cell's_moment_μB": 1.0, "guest's_Hirshfeld_moment_μB": 0.51, "highest_filled_level": {"over_the_film's_valence_edge_eV": 2.02, "share_on_the_guest": 0.51}, "lowest_empty_level": {"over_the_film's_valence_edge_eV": 3.35, "share_on_the_guest": 0.44}, "atoms_within_3.6_Å_of_the_guest_xyz": "O -0.61 -0.73 1.98; O -2.09 -0.68 -0.23; O 0.42 0.32 -2.51; O 2.87 -0.39 0.19; O -2.04 1.52 -1.71; Si -2.96 0.31 -1.16; O 0.21 1.76 2.73; La 1.66 -1.81 -2.20; La -2.33 0.93 2.28; Si 0.10 -1.88 2.85; O 1.73 -1.57 2.65"}}}, "+2": {"mean_from_its_crystal_eV": {"r²SCAN": 0.17, "r²SCAN+rVV10": -0.12, "PBEsol": 0.25}, "mean_from_the_free_atom_eV": {"r²SCAN": -2.96, "r²SCAN+rVV10": -3.51, "PBEsol": -3.32, "HSE06": -2.82, "DD-PBE0": -3.05}, "r²SCAN_lowest_sites": {"cell 1": {"from_its_crystal_eV": 0.09, "charge_correction_in_that_eV": 0.41, "film's_bonds_changed": {"broken": {"La–O": 4}, "made": {"La–O": 3}}, "neighbours_Å": "O 2.08, O 2.14, O 2.24, O 2.27, La 3.49", "guest's_Bader_charge_e": 1.45, "cell's_moment_μB": 0, "highest_filled_level": {"over_the_film's_valence_edge_eV": 0.23, "share_on_the_guest": 0.41}, "atoms_within_3.6_Å_of_the_guest_xyz": "O -1.25 -0.32 1.63; O 1.64 0.93 1.02; O 1.15 -1.75 0.79; O -0.67 2.13 0.43; O -1.01 -2.99 -0.18; Si 0.15 -3.06 0.95; Si -2.88 -0.36 1.57; O 1.04 -0.75 -3.16; O -0.29 1.59 -3.02; Si 3.23 0.53 1.01; La 1.53 3.01 -0.64; La -0.94 -2.03 -2.68; O -3.47 0.47 0.28"}, "cell 2": {"from_its_crystal_eV": 0.25, "charge_correction_in_that_eV": 0.31, "film's_bonds_changed": {"broken": {"La–O": 6, "Si–O": 1}, "made": {"La–O": 3, "Si–O": 1}}, "neighbours_Å": "O 2.10, O 2.11, O 2.11, La 3.55", "guest's_Bader_charge_e": 1.39, "cell's_moment_μB": 0, "highest_filled_level": {"over_the_film's_valence_edge_eV": 0.2, "share_on_the_guest": 0.4}, "atoms_within_3.6_Å_of_the_guest_xyz": "O -1.11 1.28 1.24; O -1.26 -1.61 -0.51; O -1.02 1.00 -1.55; O 1.41 1.65 -2.03; O 0.59 -1.60 2.50; Si -0.11 2.20 -2.13; Si -0.51 2.23 2.43; O 1.97 -2.71 0.54; O 1.11 1.98 2.66; La -2.17 -0.82 -2.65; La 3.36 -0.95 -0.62; La 0.15 -3.48 -0.79; O -2.09 -1.59 2.43; O -0.18 3.45 -0.96"}}}, "+3": {"mean_from_its_crystal_eV": {"r²SCAN": 0.81, "r²SCAN+rVV10": 0.48, "PBEsol": 0.82}, "mean_from_the_free_atom_eV": {"r²SCAN": -2.32, "r²SCAN+rVV10": -2.91, "PBEsol": -2.75, "HSE06": -2.27, "DD-PBE0": -2.6}, "r²SCAN_lowest_sites": {"cell 1": {"from_its_crystal_eV": 0.8, "charge_correction_in_that_eV": 0.8, "film's_bonds_changed": {"broken": {"La–O": 27}, "made": {"La–O": 27}}, "neighbours_Å": "O 2.15, O 2.17, O 2.20, O 2.27, O 2.29, O 2.36", "guest's_Bader_charge_e": 2.0, "cell's_moment_μB": 1.0, "guest's_Hirshfeld_moment_μB": 0.38, "highest_filled_level": {"over_the_film's_valence_edge_eV": 1.47, "share_on_the_guest": 0.36}, "lowest_empty_level": {"over_the_film's_valence_edge_eV": 2.47, "share_on_the_guest": 0.36}, "atoms_within_3.6_Å_of_the_guest_xyz": "O 1.73 -0.09 1.27; O 0.32 -0.27 -2.13; O -1.25 -0.09 1.81; O 0.34 -2.24 0.09; O -1.82 -1.26 -0.62; O -1.71 1.44 -0.75; Si -1.28 -2.69 -0.08; O 2.25 1.88 -0.79; La 1.50 2.52 1.61; Si 1.68 -0.14 -3.01; Si -0.78 0.11 3.36; Si -1.98 2.86 0.00; La -3.43 0.18 0.77; La -1.87 0.17 -2.98"}, "cell 2": {"from_its_crystal_eV": 0.82, "charge_correction_in_that_eV": 0.54, "film's_bonds_changed": {"broken": {"La–O": 10, "Si–O": 1}, "made": {"La–O": 9, "Si–O": 1}}, "neighbours_Å": "O 2.03, O 2.06, O 2.10, O 2.13, O 2.30, La 3.49", "guest's_Bader_charge_e": 1.96, "cell's_moment_μB": 1.0, "guest's_Hirshfeld_moment_μB": 0.41, "highest_filled_level": {"over_the_film's_valence_edge_eV": 1.03, "share_on_the_guest": 0.37}, "lowest_empty_level": {"over_the_film's_valence_edge_eV": 2.35, "share_on_the_guest": 0.39}, "atoms_within_3.6_Å_of_the_guest_xyz": "O -0.93 -0.41 -1.76; O -0.14 -1.91 0.76; O 0.66 0.62 1.90; O -1.94 0.19 0.86; O -0.66 2.16 -0.44; O 2.98 1.14 0.81; La -2.78 1.07 -1.40; Si 2.15 1.19 2.19; Si 0.70 -2.67 1.95; Si -3.02 -0.97 1.40; La 2.55 1.97 -1.33; La -1.39 1.10 3.11"}}}, "+4": {"mean_from_its_crystal_eV": {"r²SCAN": 1.09, "r²SCAN+rVV10": 0.76, "PBEsol": 1.22}, "mean_from_the_free_atom_eV": {"r²SCAN": -2.03, "r²SCAN+rVV10": -2.63, "PBEsol": -2.34, "HSE06": -2.17, "DD-PBE0": -2.62}, "r²SCAN_lowest_sites": {"cell 1": {"from_its_crystal_eV": 0.9, "charge_correction_in_that_eV": 1.52, "film's_bonds_changed": {"broken": {"La–O": 28}, "made": {"La–O": 27}}, "neighbours_Å": "O 1.98, O 2.04, O 2.09, O 2.10, O 2.15, O 2.19", "guest's_Bader_charge_e": 2.58, "cell's_moment_μB": 0, "lowest_empty_level": {"over_the_film's_valence_edge_eV": 3.25, "share_on_the_guest": 0.29}, "atoms_within_3.6_Å_of_the_guest_xyz": "O 1.63 0.16 1.10; O 0.45 -0.12 -1.99; O -1.11 0.06 1.78; O -1.32 1.50 -0.63; O -1.71 -1.16 -0.59; O 0.39 -2.15 0.16; Si -1.24 -2.62 -0.04; O 2.30 2.04 -0.76; Si -1.80 2.92 0.07; Si -0.67 0.24 3.36; Si 1.78 0.00 -2.95; La -3.38 0.26 0.85; La -1.76 0.24 -3.02; La 1.61 2.69 1.66; Si 1.74 -3.14 0.19"}, "cell 2": {"from_its_crystal_eV": 1.29, "charge_correction_in_that_eV": 1.26, "film's_bonds_changed": {"broken": {"La–O": 9, "Si–O": 1}, "made": {"La–O": 10, "Si–O": 1}}, "neighbours_Å": "O 1.93, O 1.98, O 2.02, O 2.04, O 2.15", "guest's_Bader_charge_e": 2.52, "cell's_moment_μB": 0, "lowest_empty_level": {"over_the_film's_valence_edge_eV": 3.36, "share_on_the_guest": 0.22}, "atoms_within_3.6_Å_of_the_guest_xyz": "O 0.61 -0.09 -1.83; O 0.62 0.56 1.80; O 0.06 -1.95 0.54; O -1.94 0.00 0.63; O -0.65 1.99 -0.49; O 2.76 0.75 0.47; Si 2.17 1.05 1.95; Si 0.85 -2.72 1.78; La -2.93 1.13 -1.39; Si -2.98 -1.18 1.24; La 2.46 1.72 -1.67; La -1.42 0.93 3.07; Si -1.40 3.28 0.25"}}}}, "run_times": ["the guest's starting places, by geometry alone, 2 runs: 11 to 12 s each on 4 vCPUs (AMD EPYC 9755).", "relaxations with a learned potential, and not DFT, 20 runs (111 atoms): 7 to 46 s each on one shared H100.", "relaxations at each charge, in r²SCAN at the searches' cutoff, in our DFT code, 2 runs (111 atoms): 141 to 163 s each on one H100.", "relaxations at each charge, in r²SCAN at the searches' cutoff, in our DFT code, 10 runs (111 atoms): 273 to 1,515 s each on 4 vCPUs (AMD EPYC 9755).", "relaxations of the film with the guest taken out, in r²SCAN at the searches' cutoff, in our DFT code, 7 runs (110 atoms): 297 to 1,179 s each on 4 vCPUs (AMD EPYC 9755).", "single points in r²SCAN, with the search for lower states, in our DFT code, 7 runs (110 atoms): 65 to 285 s each on 8 vCPUs (AMD EPYC 9755).", "single points in r²SCAN, then r²SCAN+rVV10, then PBEsol, with the search for lower states, in our DFT code, 12 runs (110 to 111 atoms): 94 to 577 s each on 8 vCPUs (AMD EPYC, AMD EPYC 9755, Intel Xeon).", "single points in HSE06, then DD-PBE0, with the search for lower states, in our DFT code, 2 runs (110 atoms): 14 to 22 s each on one H200.", "single points in HSE06, then DD-PBE0, with the search for lower states, in our DFT code, 10 runs (111 atoms): 16 to 64 s each on one H100.", "the free atom in r²SCAN, in our DFT code (1 atoms): 185 s on 8 vCPUs (AMD EPYC).", "the free atom in r²SCAN+rVV10, in our DFT code (1 atoms): 380 s on 8 vCPUs (AMD EPYC).", "the free atom in PBEsol, in our DFT code (1 atoms): 100 s on 8 vCPUs (AMD EPYC).", "the free atom in HSE06, in our DFT code (1 atoms): 107 s on 8 vCPUs (AMD EPYC).", "the free atom in DD-PBE0, in our DFT code (1 atoms): 98 s on 8 vCPUs (AMD EPYC 9755).", "the guest's own crystal, relaxed in r²SCAN, in our DFT code (4 atoms): 27 s on 8 vCPUs (AMD EPYC).", "the guest's own crystal, relaxed in r²SCAN+rVV10, in our DFT code (4 atoms): 42 s on 8 vCPUs (AMD EPYC).", "the guest's own crystal, relaxed in PBEsol, in our DFT code (4 atoms): 17 s on 8 vCPUs (AMD EPYC)."]}